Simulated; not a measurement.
{"formula": "TiSi2", "space_group": "Cmcm", "property": "phonon spectrum", "method": {"name": "harmonic phonons by finite displacements in r²SCAN", "program": "The DFT code for the forces and phonopy 4.13 for the interpolation, with our own scripts for the force constants and sums", "known_error": "In our tests on crystals that r²SCAN makes metals without moments, the entropy at 298 K was typically 2% from the measured one and at worst 13% too low (13 crystals), the highest optical frequency at Γ, without any longitudinal shift, typically 4% and at worst 14% (14), and the zone's boundary wasn't tested."}, "notes": ["The force constants are from frozen waves at 6 distinct wavevectors, on a superlattice that is at least 7 Å across.", "The electrons are smeared by 0.15 eV, which weakens any anomaly that comes from the Fermi surface.", "On a superlattice under 10 Å across the displacements may be off by 5% or more, since it has few of the long waves on which they rest.", "The sums over the modes are given whether or not the crystal survives to each temperature, and leave out anharmonicity, thermal expansion and the electrons' part.", "The k-points can move a metal's low modes far: in our tests a denser mesh raised one by half in one metal, and made a large imaginary one real in another.", "An instability that the Fermi surface causes between the calculated wavevectors could be missed, as could a weak one to a uniform strain.", "The Debye temperature is that of a Debye spectrum with the same mean frequency, and can lie far from the usual one, which rests on the sound waves.", "The dispersion's lines are in the reciprocal axes of the conventional cell, and run from Γ up to the wave that doubles the primitive cell. A point with * is interpolated, which is least sure for the lowest branches, and can make a real mode imaginary. On a superlattice under 10 Å across, a low mode with * can be off by half or more, as one was in our test of HfVGe.", "Wavevectors q are in the reciprocal axes of the conventional cell."], "structure": {"cell": {"a": 3.526, "b": 13.509, "c": 3.567}, "sites": [["Ti", "4c", 0, 0.1032, 0.25], ["Si", "4c", 0, 0.4417, 0.25], ["Si", "4c", 0, 0.7504, 0.25]], "relaxed_in": "r²SCAN", "starting_structure": "a calculated one from the Materials Project"}, "values": {"has_imaginary_modes": false, "highest_frequency_cm-1": 474, "optical_frequencies_at_gamma_cm-1": [200, 204, 205, 229, 234, 280, 310, 348, 348, 352, 353, 355, 375, 393, 474], "frequencies_at_zone_boundary_cm-1": {"q = (1, 0, 0)": [122, 126, 129, 130, 154, 168, 226, 248, 280, 315, 346, 348, 350, 359, 364, 375, 389, 473], "q = (1/2, 1/2, 0)": [154, 213, 222, 245, 262, 289, 292, 302, 306, 319, 326, 328, 339, 348, 351, 353, 356, 448], "q = (1/2, 1/2, 1/2)": [197, 197, 204, 204, 212, 212, 260, 260, 280, 280, 297, 297, 382, 382, 412, 412, 454, 454], "q = (1, 0, 1/2)": [202, 202, 215, 215, 251, 251, 293, 293, 299, 299, 318, 318, 330, 330, 353, 353, 451, 451], "q = (0, 0, 1/2)": [207, 207, 223, 223, 247, 247, 285, 285, 309, 309, 321, 321, 327, 327, 354, 354, 449, 449]}, "dispersion_cm-1": {"(ζ, 0, 0)": {"ζ = 0": [0, 0, 0, 200, 204, 205, 229, 234, 280, 310, 348, 348, 352, 353, 355, 375, 393, 474], "ζ = 1/4*": [113, 139, 184, 195, 248, 252, 259, 260, 279, 310, 338, 344, 351, 351, 352, 362, 385, 462], "ζ = 1/2*": [154, 213, 222, 245, 262, 289, 294, 297, 316, 320, 320, 325, 342, 348, 350, 352, 357, 448], "ζ = 3/4*": [144, 150, 184, 187, 227, 238, 271, 278, 283, 303, 331, 339, 356, 358, 358, 362, 378, 462], "ζ = 1": [122, 126, 129, 130, 154, 168, 226, 248, 280, 315, 346, 348, 350, 359, 364, 375, 389, 473]}, "(0, ζ, 0)": {"ζ = 0": [0, 0, 0, 200, 204, 205, 229, 234, 280, 310, 348, 348, 352, 353, 355, 375, 393, 474], "ζ = 1/4*": [33, 34, 44, 188, 198, 213, 226, 238, 280, 309, 348, 350, 351, 354, 356, 375, 392, 474], "ζ = 1/2*": [66, 67, 86, 170, 180, 214, 220, 243, 280, 310, 348, 349, 351, 356, 359, 375, 391, 474], "ζ = 3/4*": [96, 99, 125, 149, 157, 192, 224, 247, 280, 313, 347, 348, 351, 358, 362, 375, 389, 474], "ζ = 1": [122, 126, 129, 130, 154, 168, 226, 248, 280, 315, 346, 348, 350, 359, 364, 375, 389, 473]}, "(0, 0, ζ)": {"ζ = 0": [0, 0, 0, 200, 204, 205, 229, 234, 280, 310, 348, 348, 352, 353, 355, 375, 393, 474], "ζ = 1/8*": [63, 70, 97, 206, 211, 217, 222, 259, 280, 309, 333, 343, 346, 351, 356, 388, 393, 474], "ζ = 1/4*": [121, 137, 182, 192, 238, 250, 253, 277, 281, 301, 314, 327, 341, 347, 363, 373, 414, 471], "ζ = 3/8*": [171, 197, 197, 234, 242, 267, 273, 285, 290, 301, 304, 331, 334, 338, 350, 364, 432, 463], "ζ = 1/2": [207, 207, 223, 223, 247, 247, 285, 285, 309, 309, 321, 321, 327, 327, 354, 354, 449, 449]}}, "density_of_states": {"bin_width_cm-1": 25, "percent_of_modes": [0, 0, 0, 1, 1, 2, 4, 6, 8, 9, 9, 13, 10, 9, 11, 6, 3, 2, 6]}, "mean_frequency_cm-1": 295, "mean_frequency_by_element_cm-1": {"Ti": 271, "Si": 306}, "debye_temperature_of_the_mean_frequency_K": 565, "widest_gap_cm-1": 0, "zero_point_energy_meV_per_atom": 54.8, "vibrational_free_energy_meV_per_atom": {"50 K": 55, "100 K": 54, "200 K": 46, "298 K": 30, "600 K": -58, "1000 K": -232}, "vibrational_entropy_J_per_K_mol_atoms": {"50 K": 0.4, "100 K": 3.1, "200 K": 11.8, "298 K": 19.5, "600 K": 35.4, "1000 K": 47.8}, "isochoric_heat_capacity_J_per_K_mol_atoms": {"50 K": 1.3, "100 K": 7.6, "200 K": 17.3, "298 K": 21.0, "600 K": 23.9, "1000 K": 24.5}, "isochoric_specific_heat_at_298_K_J_per_g_K": 0.604, "mean_on_site_force_constant_N_per_m": {"Ti": 221, "Si": 168}, "rms_displacement_along_one_axis_at_298_K_Å": {"Ti": 0.056, "Si": 0.067}, "rms_displacement_along_one_axis_at_0_K_Å": {"Ti": 0.038, "Si": 0.047}, "rms_displacement_by_axis_at_298_K_Å": {"Ti": {"a": 0.055, "b": 0.057, "c": 0.057}, "Si": {"a": 0.064, "b": 0.074, "c": 0.062}}}, "measured": ["Measured on TiSi2 (Fddd): Debye temperature 662 K (single crystal, calorimetric, T^3 term of the specific heat).", "Measured on TiSi2 (Fddd): Debye temperature 727 K (single crystal, from elastic constants, Hill average of Nakamura's measured single-crystal elastic constants).", "Measured on TiSi2 (Fddd): heat capacity 65.49 J/(mol K) (298 K).", "Measured on Ti0.33333Si0.66667 (alloy, Fddd): heat capacity 22 J/(mol K), or 22 J/(K·mol of atoms) (298.15 K, differential scanning calorimetry).", "Measured on TiSi2 (Fddd): heat capacity 65.49 J/(mol K), or 21.83 J/(K·mol of atoms) (298 K).", "Measured on TiSi2 (Fddd): standard entropy 61.086 J/(mol K), or 20.362 J/(K·mol of atoms) (298 K).", "Measured on TiSi2 (orthorhombic, Fddd): standard entropy 61.1 J/(mol K) (298 K).", "Measured on TiSi2 (Fddd): standard entropy 61.1 J/(mol K), or 20.4 J/(K·mol of atoms) (298.15 K)."], "ground_state": {"method": "r²SCAN", "program": "dft", "energy_above_hull_meV_per_atom": 0, "magnetic_order": "none"}, "notes_on_the_results": {"notes": ["The zone's boundary is listed only where a wave doubles the cell. The softest mode there has 69% of its kinetic energy on Si and 31% on Ti, and moves the atoms mostly along a. Si moves furthest.", "The spectrum has no gap wider than 6 cm⁻¹."]}, "run_times": {"this_property": ["r²SCAN single point, 27 runs: from 8 s (6 atoms, 1,024 k-points) to 38 s (12 atoms, 512 k-points) on 16 vCPUs, summing to 9.2 min.", "phonopy, phonon spectrum and thermal properties from given force constants (6 atoms): 2 s on 4 vCPUs (AMD EPYC).", "phonopy, phonon density of states from given force constants (6 atoms): 2 s on 4 vCPUs (AMD EPYC).", "phonopy, phonon dispersion from given force constants (6 atoms): 2 s on 4 vCPUs (AMD EPYC).", "Together these used 2.5 vCPU-hours."]}}